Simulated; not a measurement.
{"formula": "C8H20Cl3NPd", "space_group": "Immm", "property": "refractive index and optical absorption", "method": {"name": "r²SCAN+rVV10 by independent particles, moved to HSE06's gap, without excitons, local fields, phonons or spin–orbit coupling", "program": "dft", "known_error": "In our tests on three crystals of molecules or rare-gas atoms the refractive index was 6 to 9% too high, partly because their relaxed cells are denser than the measured ones."}, "notes": ["If this gap lies between the filled and the empty d levels of Pd, excitations within that shell can absorb light far below it.", "The onsets rest on HSE06's gap, which is too narrow in such crystals, and leave out excitons, which lower a real edge and so take back much of that error, or reverse it. In our two tests, that gap lay 0.3 and 0.4 eV above the measured edge of absorption.", "Coordinates of k are in the reciprocal axes of the conventional cell."], "caution": "The crystal's structure or ground state is in some doubt; see the notes after the results.", "structure": {"cell": {"a": 8.648, "b": 12.144, "c": 12.825}, "sites": [["N", "4i", 0, 0, 0.2494], ["H", "8l", 0, 0.2727, 0.3272], ["H", "8m", 0.379, 0, 0.1652], ["H", "16o", 0.1016, 0.0911, 0.3701], ["H", "16o", 0.1021, 0.2227, 0.2178], ["H", "16o", 0.1245, 0.0724, 0.1275], ["H", "16o", 0.184, 0.4271, 0.2241], ["Pd", "4g", 0, 0.3601, 0], ["C", "8l", 0, 0.0997, 0.3206], ["C", "8l", 0, 0.21, 0.2662], ["C", "8m", 0.138, 0, 0.1769], ["C", "8m", 0.2947, 0, 0.2284], ["Cl", "4f", 0.1836, 0.5, 0], ["Cl", "8n", 0.1966, 0.2337, 0]], "relaxed_in": "r²SCAN+rVV10", "starting_structure": "a measured one from the Crystallography Open Database"}, "values": {"refractive_index_at_long_wavelengths": 1.65, "electronic_permittivity": 2.72, "refractive_index_at_589_nm": 1.68, "refractive_index_at_589_nm_by_polarisation": {"along a": 1.72, "along b": 1.75, "along c": 1.57}, "birefringence_at_long_wavelengths": 0.148, "birefringence_at_589_nm": 0.174, "abbe_number": 29, "onset_of_direct_absorption_at_1_per_μm_eV": 3.72, "onset_above_band_gap_eV": 0.37, "onset_of_direct_absorption_at_10_per_μm_eV": 4.31, "direct_absorption_at_589_nm_per_μm": 0, "efficiency_of_an_ideal_solar_cell_0.5_μm_thick_by_direct_absorption_percent": 0.4}, "ground_state": {"method": "r²SCAN+rVV10", "program": "dft", "energy_above_hull_meV_per_atom": 73, "magnetic_order": "none"}, "notes_on_the_results": {"notes": ["Every transition is moved up by 1.43 eV, which makes the least direct gap 3.39 eV, as in HSE06. The band gap in HSE06 is 3.35 eV, and without phonons nothing is absorbed between the two.", "The transition across r²SCAN+rVV10's least direct gap, at the zone-boundary point k = (0.5, 0.5, 0), is forbidden or nearly so: its Kane energy 2|p|²/m is under 0.01 eV. The first transition at that point whose mean Kane energy is 1 eV or more lies 1.82 eV higher.", "Direct absorption that is under 1 per μm, but can still matter in a thick piece, begins at the least direct gap of 3.39 eV.", "Some polarisation reaches 1 per μm at 3.69 eV, and each has done so by 6.10 eV. But they don't all reach it at once until 6.42 eV. By axis, it is first reached at 3.69 eV along a, 4.27 eV along b and 6.09 eV along c.", "Up to 10 eV, the mean ε₂, smoothed by 0.1 eV, has 5 peaks, of which the lowest in energy and the most prominent are 1.2 at 4.4 eV, 2.0 at 5.2 eV, 2.9 at 5.7 eV and 2.1 at 6.5 eV.", "The remaining notes are on the crystal's structure and ground state.", "Its volume ends 6% smaller than in the measured structure from which it began. The calculation leaves out thermal and zero-point expansion.", "In our tests on crystals of molecules, so narrow a gap in r²SCAN+rVV10 was typically 25 to 40% narrower than HSE06's."]}, "run_times": {"this_property": ["HSE06 single point with band energies (66 atoms, 3×3×3 k-mesh, bands at 7 k-points): 57 s on 32 vCPUs (Intel Xeon).", "r²SCAN+rVV10 single point with independent-particle optics (66 atoms, 32 k-points, 16-point k-mesh for the optics, 268 bands, k·p interpolation between the k-points): 68 s on 16 vCPUs (AMD EPYC).", "r²SCAN+rVV10 single point with independent-particle optics (66 atoms, 32 k-points, 1 k-point for the optics, 96 empty bands): 33 s on 16 vCPUs (Intel Xeon).", "Together these used 57 vCPU-minutes."]}}